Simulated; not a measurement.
{"formula": "Cs8I4Cl3F", "space_group": "R-3m", "property": "electric field gradients and quadrupole couplings", "method": {"name": "r²SCAN+rVV10", "program": "dft", "known_error": "In our tests on 74 crystals, 83 quadrupole couplings of various elements lay typically 10% from the measured ones, and within 25% four times in five, though small ones can be far off."}, "notes": ["The gradients are for atoms at rest. Vzz is the tensor's principal value of largest size. A coupling is the size of eQVzz/h, for the isotope's tabulated quadrupole moment Q (Stone, IAEA, INDC(NDS)-0833, 2021). A site's number counts its element's sites in the structure's order.", "Spin–orbit coupling is left out, which can move the gradients at and beside I. In our tests it moved some heavy elements' by next to nothing, and Bi's in Bi₂Se₃ by over half.", "The remaining notes are on the crystal's structure and ground state.", "The gap of a halide in r²SCAN+rVV10 is typically 25 to 35% too narrow, by our tests.", "With spin–orbit coupling a gap in r²SCAN+rVV10 is usually too narrow, so it needn't be nearer the real one than the gap without."], "caution": "Some of these results are doubtful; see the notes after them.", "structure": {"cell": {"a": 10.092, "c": 24.97}, "sites": [["Cs", "6c", 0, 0, 0.2391], ["Cs", "18h", 0.1567, 0.8433, 0.5686], ["I", "3a", 0, 0, 0], ["I", "9e", 0.5, 0, 0], ["Cl", "9d", 0.5, 0, 0.5], ["F", "3b", 0, 0, 0.5]], "relaxed_in": "r²SCAN+rVV10", "starting_structure": "a calculated one from the Alexandria database"}, "values": {"sites": {"Cs1": {"Vzz_1e21_V_per_m2": 0.155, "asymmetry": 0.0, "isotope": "133Cs", "quadrupole_coupling_size_MHz": 0.013, "highest_NQR_line_MHz": 0.003}, "Cs2": {"Vzz_1e21_V_per_m2": 1.62, "asymmetry": 0.24, "isotope": "133Cs", "quadrupole_coupling_size_MHz": 0.135, "highest_NQR_line_MHz": 0.029}, "I1": {"Vzz_1e21_V_per_m2": 3.68, "asymmetry": 0.0, "isotope": "127I", "quadrupole_coupling_size_MHz": 61.3, "highest_NQR_line_MHz": 18.4}, "I2": {"Vzz_1e21_V_per_m2": 4.16, "asymmetry": 0.5, "isotope": "127I", "quadrupole_coupling_size_MHz": 69.3, "highest_NQR_line_MHz": 19.9}, "Cl": {"Vzz_1e21_V_per_m2": 0.68, "asymmetry": 1.0, "isotope": "35Cl", "quadrupole_coupling_size_MHz": 1.34, "highest_NQR_line_MHz": 0.773}, "F": {"Vzz_1e21_V_per_m2": -0.26, "asymmetry": 0.0}}}, "ground_state": {"method": "r²SCAN+rVV10", "program": "dft", "energy_above_hull_meV_per_atom": 73, "magnetic_order": "none"}, "notes_on_the_results": {"notes": ["By Löwdin's projections, Cl's p orbital along the axis of Vzz holds 1.82 electrons, and the two across it 1.84 each on average. These counts move charge from anions to cations, so they compare only between sites with like neighbours, and to about 0.03 electron. In our tests an imbalance of under 0.2 electron followed the gradient poorly.", "Where the asymmetry is near 1, Vzz's sign and axis say little."]}, "run_times": {"this_property": ["r²SCAN+rVV10 single point with electric field gradients (16 atoms, 4×4×4 k-mesh): 24 s on 16 vCPUs (Intel Xeon).", "r²SCAN+rVV10 single point (16 atoms, 4×4×4 k-mesh): 40 s on 16 vCPUs (Intel Xeon).", "Together these used 17 vCPU-minutes."]}}